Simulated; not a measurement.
{"formula": "Y6MgS8", "space_group": "Fm-3m", "property": "electric field gradients and quadrupole couplings", "method": {"name": "r²SCAN", "program": "dft", "known_error": "In our tests on 74 crystals, 83 quadrupole couplings of various elements lay typically 10% from the measured ones, and within 25% four times in five, though small ones can be far off."}, "notes": ["The gradients are for atoms at rest. Vzz is the tensor's principal value of largest size. A coupling is the size of eQVzz/h, for the isotope's tabulated quadrupole moment Q (Stone, IAEA, INDC(NDS)-0833, 2021). A site's number counts its element's sites in the structure's order."], "caution": "Some of these results are doubtful; see the notes after them.", "structure": {"cell": {"a": 10.99}, "sites": [["Y", "24d", 0, 0.25, 0.25], ["Mg", "4a", 0, 0, 0], ["S", "8c", 0.25, 0.25, 0.25], ["S", "24e", 0.2405, 0, 0]], "relaxed_in": "r²SCAN", "starting_structure": "a calculated one from the Alexandria database"}, "values": {"sites": {"Y": {"Vzz_1e21_V_per_m2": -1.08, "asymmetry": 0.22}, "Mg": {"Vzz_1e21_V_per_m2": 0.0}, "S1": {"Vzz_1e21_V_per_m2": 0.0}, "S2": {"Vzz_1e21_V_per_m2": -0.66, "asymmetry": 0.0, "Vzz_axis": "along ⟨100⟩ (towards a neighbouring Mg)", "isotope": "33S", "quadrupole_coupling_size_MHz": 1.1, "highest_NQR_line_MHz": 0.551}}}, "ground_state": {"method": "r²SCAN", "program": "dft", "energy_above_hull_meV_per_atom": 0, "magnetic_order": "none"}, "notes_on_the_results": {"notes": ["By Löwdin's projections, S2's p orbital along the axis of Vzz holds 1.69 electrons, and the two across it 1.60 each on average. These counts move charge from anions to cations, so they compare only between sites with like neighbours, and to about 0.03 electron. In our tests an imbalance of under 0.2 electron followed the gradient poorly.", "At Y, a coarser mesh of k-points may change the gradient by up to a quarter, or by 0.04 × 10²¹ V/m² where it is small."]}, "run_times": {"this_property": ["r²SCAN single point with electric field gradients, 2 runs (15 atoms): 10 s (7×7×7 k-mesh) and 15 s (8×8×8 k-mesh) on 4 vCPUs (AMD EPYC).", "r²SCAN single point (15 atoms, 7×7×7 k-mesh): 16 s on 4 vCPUs (AMD EPYC).", "Together these used 2.7 vCPU-minutes."]}}